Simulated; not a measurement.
{"formula": "AcMnGeO5", "space_group": "C2/c", "property": "electric field gradients and quadrupole couplings", "method": {"name": "r²SCAN+U (U = 1.7 eV on Mn)", "program": "dft", "known_error": "In our tests on 74 crystals, none a known magnet or with a U, 83 quadrupole couplings lay typically 10% from the measured ones, but small ones can be far off, and in four salts with nearly degenerate d orbitals Fe's Mössbauer splittings were mostly 1.6 to 3 times too large."}, "notes": ["The gradients are for atoms at rest. Vzz is the tensor's principal value of largest size. A coupling is the size of eQVzz/h, for the isotope's tabulated quadrupole moment Q (Stone, IAEA, INDC(NDS)-0833, 2021). A site's number counts its element's sites in the structure's order.", "We haven't compared a gradient at Ac with measurement, so the known error doesn't cover it.", "The gradients are those of the magnetic state, whose order, uneven filling of the orbitals or slight distortion can give a site a gradient or an asymmetry that the structure's symmetry forbids. Where it makes a site's atoms differ, the largest is given. An NQR line leaves out the hyperfine field of that order, which would split it.", "The values leave out spin–orbit coupling.", "The remaining notes are on the crystal's structure and ground state.", "In our tests on oxides, the gap in r²SCAN with a U missed measured ones by 0.5 eV on average, and was about as often too wide as too narrow.", "r²SCAN+U can choose the wrong magnetic order, or give one to a crystal that really has none."], "caution": "The crystal's structure or ground state is in some doubt; see the notes after the results.", "structure": {"cell": {"a": 7.002, "b": 9.241, "c": 6.934, "beta": 108.46}, "sites": [["Mn", "4a", 0, 0, 0], ["Ac", "4e", 0, 0.3423, 0.25], ["Ge", "4e", 0, 0.6996, 0.25], ["O", "4e", 0, 0.071, 0.25], ["O", "8f", 0.1149, 0.1907, 0.6096], ["O", "8f", 0.1599, 0.4136, 0.9353]], "relaxed_in": "r²SCAN+U (U = 1.7 eV on Mn)", "starting_structure": "a guess, made by putting other elements into another crystal's structure, and relaxing or resizing it with learned potentials"}, "values": {"sites": {"Mn": {"Vzz_1e21_V_per_m2": -4.65, "asymmetry": 0.17, "Vzz_axis": "towards a neighbouring O", "isotope": "55Mn", "quadrupole_coupling_size_MHz": 37.1, "highest_NQR_line_MHz": 11.1}, "Ac": {"Vzz_1e21_V_per_m2": 28.4, "asymmetry": 0.39}, "Ge": {"Vzz_1e21_V_per_m2": 4.99, "asymmetry": 0.41, "isotope": "73Ge", "quadrupole_coupling_size_MHz": 23.6, "highest_NQR_line_MHz": 3.89}, "O1": {"Vzz_1e21_V_per_m2": 6.61, "asymmetry": 0.22, "isotope": "17O", "quadrupole_coupling_size_MHz": 4.09, "highest_NQR_line_MHz": 1.22}, "O2": {"Vzz_1e21_V_per_m2": 8.22, "asymmetry": 0.57, "isotope": "17O", "quadrupole_coupling_size_MHz": 5.09, "highest_NQR_line_MHz": 1.44}, "O3": {"Vzz_1e21_V_per_m2": 8.86, "asymmetry": 0.24, "isotope": "17O", "quadrupole_coupling_size_MHz": 5.48, "highest_NQR_line_MHz": 1.63}}}, "ground_state": {"method": "r²SCAN+U", "program": "dft", "energy_above_hull_meV_per_atom": 0, "magnetic_order": "antiferromagnetic"}, "notes_on_the_results": {"notes": ["By Löwdin's projections, Mn's d orbitals hold 5.01 electrons, and dxy + dx²−y² − (dxz + dyz)/2 − dz² is +0.23, with z along the axis of Vzz. These counts move charge from anions to cations, so they compare only between sites with like neighbours, and to about 0.03 electron. A positive imbalance makes Vzz more positive, but uneven p orbitals, which aren't counted, often outweigh it.", "The remaining notes are on the crystal's structure and ground state.", "The crystal's relaxation began in space group P-1 with 16 atoms in the primitive cell, and ended within 0.03 Å of the higher symmetry of space group C2/c.", "The electrons with a U may settle in several states, and this is the lowest that a search found in this cell."]}, "run_times": {"this_property": ["r²SCAN+U single point with electric field gradients (32 atoms, 96 k-points, spin-polarised): 63 s on 16 vCPUs (Intel Xeon).", "r²SCAN+U single point (32 atoms, 96 k-points, spin-polarised): 75 s on 16 vCPUs (Intel Xeon).", "Together these used 37 vCPU-minutes."]}}